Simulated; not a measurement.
{"formula": "Ba2CuAl4Si3", "space_group": "P-4m2", "property": "relaxed structure and formation energy", "method": {"name": "r²SCAN", "program": "dft", "known_error": "On alloys and other crystals with few anions or none in our tests, it missed measured formation enthalpies by 0.05 eV per atom and volumes by 1.5% on average. Its competing phases and elements may have used any of our builds. Put on one zero, their energies agreed within 0.13 meV per atom in nine of ten, but about one magnetic run in fifty ended in another state."}, "notes": ["A learned potential took the relaxation's first steps, and DFT finished it. No distortion of lower symmetry was looked for, except any that an order of spins or orbitals brings, so the crystal may be unstable against one.", "The hull is built from a list of measured and predicted phases of these elements, in the same method. Most of those were relaxed by a learned potential and then loosely by DFT, which in a few left the potential's cell as it was.", "In our tests the cohesive energies of 22 transition metals missed by 0.4 eV per atom on average, and a compound carries its elements' errors in proportion.", "The states at the Fermi level are averaged over about 0.1 eV.", "A label such as Al1 counts that element's sites, in the structure's order.", "The formation energy is relative to bcc Ba, fcc Cu, fcc Al and diamond Si.", "Our list of phases has no other structure of this formula, so none was compared."], "values": {"formation_energy_eV_per_atom": -0.268, "energy_above_hull_meV_per_atom": 105, "cohesive_energy_eV_per_atom": 3.9, "band_gap_eV": 0.0, "states_at_fermi_level_per_eV_per_atom": 0.27, "unenhanced_sommerfeld_coefficient_mJ_per_K2_per_mol_of_atoms": 0.64, "density_g_per_cm3": 4.13, "volume_Å3_per_atom": 21.32, "magnetic_order": "none", "dimensions_of_bonding": 3, "is_polar": false, "nearest_neighbours_Å": {"Al–Si": 2.56, "Cu–Al": 2.56, "Ba–Cu": 3.41}, "neighbours": {"Ba": "2 Cu at 3.41 Å, 6 Si (2 at 3.41 and 4 at 3.47 Å) and 8 Al (4 at 3.45 and 4 at 3.51 Å) [1 more Si at 4.00 Å]", "Cu": "4 Al at 2.56 Å, 4 Si at 3.19 Å and 4 Ba at 3.41 Å", "Al1 and Al2": "4 Si at 2.61 Å, 4 Al at 3.19 Å and 4 Ba at 3.51 Å", "Al3": "2 Cu at 2.56 Å, 3 Si (2 at 2.56 and 1 at 2.72 Å) and 4 Ba at 3.45 Å", "Si1": "4 Al at 2.56 Å, 4 Cu at 3.19 Å and 4 Ba at 3.41 Å", "Si2": "5 Al (4 at 2.61 and 1 at 2.72 Å) and 4 Ba at 3.47 Å [1 more Ba at 4.00 Å]"}, "lowest_mixture_of_other_formulas": [{"formula": "BaAl2Si2", "space_group": "Pnma", "share_of_atoms": 0.5, "formation_energy_eV_per_atom": -0.369, "structure_is_from": "the Materials Project"}, {"formula": "BaAlSi", "space_group": "P-6m2", "share_of_atoms": 0.3, "formation_energy_eV_per_atom": -0.469, "structure_is_from": "the Materials Project"}, {"formula": "CuAl", "space_group": "C2/m", "share_of_atoms": 0.2, "formation_energy_eV_per_atom": -0.238, "structure_is_from": "the Materials Project"}], "energy_above_that_mixture_meV_per_atom": 105}, "structure": {"cell": {"a": 4.505, "c": 10.505}, "sites": [["Ba", "2g", 0, 0.5, 0.2435], ["Cu", "1a", 0, 0, 0], ["Al", "1c", 0.5, 0.5, 0.5], ["Al", "1d", 0, 0, 0.5], ["Al", "2g", 0, 0.5, 0.8838], ["Si", "1b", 0.5, 0.5, 0], ["Si", "2g", 0, 0.5, 0.6247]], "relaxed_in": "r²SCAN", "before_relaxation": {"source": "a calculated one from the Alexandria database", "space_group": "P-4m2", "cell": {"a": 4.535, "c": 10.494}, "sites": [["Ba", "2g", 0, 0.5, 0.2441], ["Cu", "1a", 0, 0, 0], ["Al", "1c", 0.5, 0.5, 0.5], ["Al", "1d", 0, 0, 0.5], ["Al", "2g", 0, 0.5, 0.8839], ["Si", "1b", 0.5, 0.5, 0], ["Si", "2g", 0, 0.5, 0.626]]}}, "notes_on_the_results": {"notes": ["No moments survive from a start with parallel spins."]}, "run_times": {"relaxation_and_ground_state": ["The learned potential PET-MAD, first guess at the structure, which DFT may not use (10 atoms): 18 s on 4 vCPUs (AMD EPYC).", "r²SCAN single point, 4 runs (10 atoms): from 10 s (144 k-points, light settings) to 25 s (432 k-points) on 4 vCPUs (Intel Xeon), summing to 66 s.", "r²SCAN relaxation (10 atoms, 192 k-points, 5 steps): 7 s on 16 vCPUs (AMD EPYC).", "r²SCAN single point with band energies (10 atoms, 216 k-points, bands at 121 k-points): 23 s on 16 vCPUs (Intel Xeon).", "Together these used 14 vCPU-minutes."]}}